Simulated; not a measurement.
{"formula": "Sr3Ga3SbSi2O14", "space_group": "P321", "property": "pair of antisites", "of": {"defect": "Ga and Si on each other's sites", "charge": 0}, "method": {"name": "r²SCAN supercell, relaxed in a fixed cell", "program": "dft", "known_error": "It wasn't checked against measurement; in our tests larger cells changed it by up to 0.52 eV, and may change it by more where the two atoms aren't neighbours or leave their sites."}, "notes": ["Two nearby atoms of unlike elements, from among Ga, Sb, Si and Sr, were exchanged in a supercell of 138 atoms that repeats every 10.2 Å, and all atoms were relaxed in the fixed cell.", "Only the neutral defect was calculated, though in a crystal with a gap a charged one may cost less.", "The values leave out spin–orbit coupling.", "The remaining notes are on the crystal's structure and ground state.", "The gap in r²SCAN is typically 20 to 30% too narrow, by our tests."], "structure": {"cell": {"a": 8.286, "c": 5.091}, "sites": [["Sr", "3e", 0.4324, 0, 0], ["Ga", "3f", 0.7493, 0, 0.5], ["Sb", "1a", 0, 0, 0], ["Si", "2d", "1/3", "2/3", 0.4674], ["O", "2d", "1/3", "2/3", 0.7812], ["O", "6g", 0.094, 0.2223, 0.7711], ["O", "6g", 0.1681, 0.6952, 0.3348]], "relaxed_in": "r²SCAN", "starting_structure": "a calculated one from the Materials Cloud three-dimensional crystals database, as copied in the data set Massive Atomic Diversity"}, "values": {"energy_to_exchange_two_nearby_atoms_eV": 1.15}, "ground_state": {"method": "r²SCAN", "program": "dft", "energy_above_hull_meV_per_atom": 0, "magnetic_order": "none"}, "notes_on_the_results": {"notes": ["The cheapest pair is Ga–Si (3.16 Å), whose exchange takes 1.15 eV.", "The mean distance to the atoms that were nearest to each site goes from 1.85 to 1.64 Å with Si on Ga's site (4 O) and from 1.63 to 1.84 Å with Ga on Si's site (4 O). The only distance that shortens by 0.4 Å or more, to under 3.6 Å, is O–O, from 3.32 to 2.85 Å.", "The crystal's gap in r²SCAN is 4.38 eV, and the swap leaves 4.0 electrons in it, about 0.4 eV above the valence band.", "A learned potential (PET-OMat) gave DFT its first guesses, and found no other low minimum by pushing the atoms around this pair, leaving aside any in which it goes back. Also relaxed: Ga–Sb (3.29 Å), 0.73 eV higher. Further pairs were relaxed only with that potential, which puts Sb–Si (5.50 Å), Sb–Si (5.34 Å), Ga–Sr (4.02 Å) and 4 more higher, though it can misrank them."]}, "run_times": {"this_property": ["The learned potential PET-OMat, relaxations of a supercell with an antisite pair (138 atoms, 9 defect positions): 5.3 min on 16 vCPUs (AMD EPYC).", "r²SCAN relaxation in a fixed cell, 3 runs (138 atoms, 2×2×2 k-mesh): from 88 s (6 steps) to 2.1 min (7 steps) on 16 vCPUs (AMD EPYC), summing to 5.5 min.", "r²SCAN single point, 5 runs (138 atoms): from 84 s (12 k-points) to 2.2 min (2×2×2 k-mesh, spin-polarised) on 16 vCPUs (AMD EPYC), summing to 9.5 min.", "r²SCAN single point, 2 runs (23 atoms): 20 s (48 k-points) and 25 s (72 k-points) on 4 vCPUs (AMD EPYC).", "Together these used 5.5 vCPU-hours.", "Its runs, timed or not, include those on the perfect crystal."]}}